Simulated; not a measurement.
{"series": "Pd on Ta's site in different crystals", "what_changes": "the host, in order of its band gap", "about": "These values are gathered from the members' own records, and the series may have further members that aren't given here. A pair of members is compared in the methods that have both. The methods disagree on it if two put it in opposite orders, each by more than any stated margin, and it's otherwise too close to tell if one is within that margin. Signs are counted likewise. A percentage is null where the mean size is within the margin. Agreement between methods doesn't show that they're right.", "quantities": [{"quantity": "the donor level, at which it stops being positive, in eV below the conduction-band bottom", "methods_and_checks": ["Each member is one guest atom in a supercell at one k-point, corrected for the cell's size, and usually by a larger cell in r²SCAN, which in narrow gaps has four. With VASP its structures were searched for in PBEsol and relaxed in r²SCAN, with rVV10 where that is named. The hybrids HSE06 and DD-RSH-CAM, in our DFT code, start mainly from those and from each other's, and r²SCAN's levels are set against HSE06's band edges, so the three aren't independent. Spin–orbit coupling is left out. Where an element has several sites, members may be on different ones. A value that isn't settled is left out, and the members' own records have further doubts. On 104 measured levels r²SCAN was 14% of the gap off on average, which passed our mark. It missed on 3d metals on a site and in Ge. On 105 measured levels HSE06 was 13% of the gap off on average, which passed our mark. It missed on 3d metals on a site, on interstitials and in Ge. On 98 measured levels DD-RSH-CAM was 16% of the gap off on average, which passed our mark. It missed on 3d metals on a site, on interstitials, in Ge, on single acceptors, on interstitial hydrogen and on 3d metals. The tests of the method as it's run here weren't blind: the calculation, and our rules for which values count, were refined after results on those cases had been seen, though nothing was fitted to them. In earlier blind tests against measurement, all three passed our mark on hydrogen and missed it on single donors, and r²SCAN passed it on 3d metals and missed it on single acceptors. A level in the gap is never negative, so the tally of signs says nothing here."], "members": [{"member": "Ta3N5 (Cmcm)", "note": "It is (+3/−1) in r²SCAN. It is (+2/−2) in HSE06. It is (+3/−2) in DD-RSH-CAM.", "r²SCAN": 1.08, "HSE06": 0.86, "DD-RSH-CAM": 0.81}, {"member": "Ta2O5 (C2/c)", "note": "It is (+3/0) in HSE06.", "r²SCAN": 3.85, "HSE06": 3.89, "DD-RSH-CAM": 3.99}, {"member": "LiTaO3 (R3c)", "note": "It rests on a trapped carrier's orbital in r²SCAN. It was also given starting structures that our other runs suggested, which other members may have lacked.", "r²SCAN": 4.19, "HSE06": 4.23, "DD-RSH-CAM": 4.34}], "agreement": {"margin": 0.05, "all methods": {"on_each_member's_sign": {"agree": 3, "disagree": 0}, "on_each_pair's_order": {"agree": 3, "disagree": 0}}, "HSE06 against r²SCAN": {"on_each_member's_sign": {"agree": 3, "disagree": 0}, "on_each_pair's_order": {"agree": 3, "disagree": 0}, "mean_difference": -0.0467, "mean_absolute_difference_as_percent_of_the_mean_size": 3.3, "mean_absolute_difference_in_changes_between_members_as_percent_of_their_mean_size": 8.4}, "DD-RSH-CAM against r²SCAN": {"on_each_member's_sign": {"agree": 3, "disagree": 0}, "on_each_pair's_order": {"agree": 3, "disagree": 0}, "mean_difference": 0.00667, "mean_absolute_difference_as_percent_of_the_mean_size": 6.1, "mean_absolute_difference_in_changes_between_members_as_percent_of_their_mean_size": 13.5}}}, {"quantity": "the acceptor level, at which it turns negative, in eV above the valence-band top", "methods_and_checks": ["Each member is one guest atom in a supercell at one k-point, corrected for the cell's size, and usually by a larger cell in r²SCAN, which in narrow gaps has four. With VASP its structures were searched for in PBEsol and relaxed in r²SCAN, with rVV10 where that is named. The hybrids HSE06 and DD-RSH-CAM, in our DFT code, start mainly from those and from each other's, and r²SCAN's levels are set against HSE06's band edges, so the three aren't independent. Spin–orbit coupling is left out. Where an element has several sites, members may be on different ones. A value that isn't settled is left out, and the members' own records have further doubts. On 104 measured levels r²SCAN was 14% of the gap off on average, which passed our mark. It missed on 3d metals on a site and in Ge. On 105 measured levels HSE06 was 13% of the gap off on average, which passed our mark. It missed on 3d metals on a site, on interstitials and in Ge. On 98 measured levels DD-RSH-CAM was 16% of the gap off on average, which passed our mark. It missed on 3d metals on a site, on interstitials, in Ge, on single acceptors, on interstitial hydrogen and on 3d metals. The tests of the method as it's run here weren't blind: the calculation, and our rules for which values count, were refined after results on those cases had been seen, though nothing was fitted to them. In earlier blind tests against measurement, all three passed our mark on hydrogen and missed it on single donors, and r²SCAN passed it on 3d metals and missed it on single acceptors. A level in the gap is never negative, so the tally of signs says nothing here."], "members": [{"member": "Ta3N5 (Cmcm)", "note": "It is (+3/−1) in r²SCAN. It is (+2/−2) in HSE06. It is (+3/−2) in DD-RSH-CAM.", "r²SCAN": 1.19, "HSE06": 1.41, "DD-RSH-CAM": 1.5}, {"member": "Ta2O5 (C2/c)", "r²SCAN": 1.31, "HSE06": 1.27, "DD-RSH-CAM": 2.15}, {"member": "LiTaO3 (R3c)", "note": "It rests on a trapped carrier's orbital in r²SCAN. It was also given starting structures that our other runs suggested, which other members may have lacked.", "r²SCAN": 1.35, "HSE06": 1.23, "DD-RSH-CAM": 2.23}], "agreement": {"margin": 0.05, "all methods": {"on_each_member's_sign": {"agree": 3, "disagree": 0}, "on_each_pair's_order": {"agree": 0, "disagree": 2, "too_close_to_tell": 1}}, "HSE06 against r²SCAN": {"on_each_member's_sign": {"agree": 3, "disagree": 0}, "on_each_pair's_order": {"agree": 0, "disagree": 2, "too_close_to_tell": 1}, "mean_difference": 0.02, "mean_absolute_difference_as_percent_of_the_mean_size": 9.9, "mean_absolute_difference_in_changes_between_members_as_percent_of_their_mean_size": 212.5}, "DD-RSH-CAM against r²SCAN": {"on_each_member's_sign": {"agree": 3, "disagree": 0}, "on_each_pair's_order": {"agree": 2, "disagree": 0, "too_close_to_tell": 1}, "mean_difference": 0.677, "mean_absolute_difference_as_percent_of_the_mean_size": 52.7, "mean_absolute_difference_in_changes_between_members_as_percent_of_their_mean_size": 356.2}}}, {"quantity": "formation energy from the elements at 0 K, with the Fermi level in mid-gap, in eV", "methods_and_checks": ["The guest comes from its element at 0 K, and any atom that it replaces returns to its own, so no compound limits their chemical potentials. The Fermi level is in the middle of HSE06's gap, and each method has its own lowest charge there. The elements have r²SCAN's structures and magnetic orders in each method, but for weak moments and moves worth under 0.05 eV, and any change that r²SCAN found in a larger supercell is added in each. Unless it's noted otherwise, the r²SCAN and rev-vdW-DF2 values are VASP's, shifted by our DFT code's difference from it on single points in r²SCAN. The HSE06 value comes from the same code and supercells as its levels, with no dispersion forces. The rev-vdW-DF2 value comes from single points in VASP on r²SCAN's structures and spins, at each charge within 0.5 eV of the lowest in r²SCAN. HSE06's and rev-vdW-DF2's formation energies haven't been checked against measurements."], "members": [{"member": "Ta2O5 (C2/c)", "note": "HSE06's value rests on elemental Pd and Ta, and a hybrid is poorly suited to a metal with partly filled d bands.", "r²SCAN": 10.19, "HSE06": 10.31, "rev-vdW-DF2": 9.69}, {"member": "LiTaO3 (R3c)", "note": "HSE06's value rests on elemental Pd and Ta, and a hybrid is poorly suited to a metal with partly filled d bands. It was also given starting structures that our other runs suggested, which other members may have lacked.", "r²SCAN": 10.12, "HSE06": 10.24, "rev-vdW-DF2": 9.62}], "agreement": {"margin": 0.1, "all methods": {"on_each_member's_sign": {"agree": 2, "disagree": 0}, "on_each_pair's_order": {"agree": 0, "disagree": 0, "too_close_to_tell": 1}}, "HSE06 against r²SCAN": {"on_each_member's_sign": {"agree": 2, "disagree": 0}, "on_each_pair's_order": {"agree": 0, "disagree": 0, "too_close_to_tell": 1}, "mean_difference": 0.12, "mean_absolute_difference_as_percent_of_the_mean_size": 1.2, "mean_absolute_difference_in_changes_between_members_as_percent_of_their_mean_size": null}, "rev-vdW-DF2 against r²SCAN": {"on_each_member's_sign": {"agree": 2, "disagree": 0}, "on_each_pair's_order": {"agree": 0, "disagree": 0, "too_close_to_tell": 1}, "mean_difference": -0.5, "mean_absolute_difference_as_percent_of_the_mean_size": 4.9, "mean_absolute_difference_in_changes_between_members_as_percent_of_their_mean_size": null}}}]}